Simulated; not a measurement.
{"formula": "DyAs", "space_group": "Fm-3m", "property": "the band gap in LAK, TASK, mTASK or HLE17, semilocal stand-ins for a hybrid", "method": {"name": "a meta-GGA made for gaps, starting from the crystal as relaxed in r²SCAN", "program": "VASP 6.6.1", "settings": {"functional": "HLE17"}, "run_in": "HLE17", "in_general": "Each meta-GGA is self-consistent on the ground state's structure and magnetic order, without spin–orbit coupling. In our tests against measured gaps, mean errors for s–p semiconductors and wide-gap insulators were: TASK +0.1 and −0.5 eV, mTASK +0.4 and +0.5, LAK −0.2 and −2.4, HLE17 −0.3 and −1.7, and r²SCAN −0.6 and −2.5. All were low for oxides with empty d shells, and TASK averaged −0.7 in oxides and fluorides. VASP gives the levels, and our own scripts find the band edges. Any check in GPAW calls Libxc through a wrapper of our own for LAK and HLE17, and makes some of its PAW files afresh.", "caveats": ["HLE17's authors scaled its exchange and correlation empirically, partly to match semiconductors' measured band gaps, and this crystal may have been among those used.", "Our PAW files hold the 4f electrons of Dy in the core, as those of a trivalent ion, so its 4f moments and levels are left out unless a method treats that shell by name."]}, "values": {"band_gap_in_HLE17_in_eV": 0, "excess_of_the_least_direct_gap_over_the_band_gap_in_HLE17_in_eV": null}, "structure": {"cell": {"a": 5.802}, "sites": [["Dy", "4a", 0, 0, 0], ["As", "4b", 0.5, 0.5, 0.5]], "relaxed_in": "r²SCAN", "starting_structure": "a measured one from the Crystallography Open Database"}, "notes_on_the_results": {"notes": ["Band gap in HLE17, by VASP, on the structure that r²SCAN gave: none, as the valence and conduction bands overlap, by at least 0.47 eV. The valence bands' top is at Γ, and the conduction bands' bottom at X.", "Band gap in r²SCAN itself, by our DFT code in the ground state: none, so it is a metal."]}, "run_times": {"this_calculation": ["VASP, HLE17 ground state and band-edge search (2 atoms, 432 k-points): 70 s on 16 vCPUs (Intel Xeon)."]}}